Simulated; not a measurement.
{"step": "Al(N(CH3)2)(Me-amd)* → Al(N(CH3)2)* + Me-amd*", "abbreviations": {"Me-amd": "N,N'-dimethylacetamidinate, C4H9N2"}, "face": "IrAl(110)", "about": "Part of a network of reactions for the thermal atomic layer deposition of IrAl on itself. The slab was cut from the crystal at rev-vdW-DF2's lattice (a = 3.006 Å), and is 6.5 Å thick, with its lowest 50% of atoms held and Al and Ir outermost. In rev-vdW-DF2 it had the lowest surface energy, by only 1 to 3%, of 8 endings of 5 low-index faces that aren't polar, each in its smallest cell, at chemical potentials midway between those of the film's equilibria with its two neighbouring solids. In rev-vdW-DF2's tests of this slab with Cl, CO and an adatom, a finer k-mesh than the energies' moved an energy of adsorption by up to 0.04 eV (2.2%), a wider cell (where the site was the same) by 0.02 eV (1.0%), and more held layers by 0.08 eV (4.1%), where the percentages are of those energies' mean size.", "method": "Plane-wave PAW DFT in our DFT code. rev-vdW-DF2 made the structures and vibrations, from starts that learned potentials proposed, and r²SCAN+rVV10, optB88-vdW and RPBE are single points on those structures. optB88-vdW is close kin to rev-vdW-DF2, so their agreement shows little, and RPBE has no dispersion, so it binds large fragments too weakly. A star marks what is adsorbed. Each fragment is alone in its cell on a clean face, where a film that grows is crowded and rough. Energies are electronic, with no zero-point energy unless they say so. The slab is Al56Ir56, with its lowest 56 atoms held, in a cell of 1.79 nm² by 25 Å, with a dipole correction. Its k-mesh is 2×2 shifted for structures and 2×2 shifted for energies, which are extrapolated from a Gaussian smearing of 0.2 eV. Each energy had a search for lower electronic states. rev-vdW-DF2's also tested for a magnet, and the other methods have spin only where it found one. Wavenumbers are with the slab held still, so by the reduced mass the stretch of a bond to one of its atoms is too low, by up to about half where that atom is much the lighter. Reactants and products are each at their lowest found, and apart, from runs that aren't among those timed here. Atoms count as bonded within 1.22 times the sum of their covalent radii plus 0.1 Å, and hollows of different stacking aren't told apart.", "search": "The learned potential PET-MAD began 32 scans, and refined the lowest. Another learned potential climbed from 32 copies of the lowest tops. DFT tried 1 of the lowest paths, and a lower one may exist. Moves between sites and conformers are taken to be faster than the step. One calculator jumped between all these structures, which is the likely cause of any warning on its trajectory's energy.", "known_errors": ["Against 15 barriers of small molecules on Ru, Rh, Ir and NiAl, derived from measurements (three are those of functionals that match molecular beams, one of them RPBE), the mean absolute error was 0.41 eV (46% of the mean size) in rev-vdW-DF2, 0.50 (55%) in r²SCAN+rVV10, 0.35 (39%) in optB88-vdW and 0.16 (18%) in RPBE. On average rev-vdW-DF2 put the 7 from the gas 0.56 eV (77%) too low, the 5 splittings on the surface 0.29 eV (31%) too low and the 3 recombinations 0.28 eV (22%) too high. In rev-vdW-DF2, 29 differences between them of over 0.2 eV (0.87 on average) were 58% off, and 86% had the right sign. So rev-vdW-DF2 missed our pass mark (0.2 eV and 25%, with differences under 50% off and 85% right in sign). RPBE met it. Trends between faces are barely tested. No measured case had a halogen, a precursor or a large ligand, or was on Mo or a silicide.", "In all 26 whole reactions that were checked against tabulated enthalpies (of metal halides, carbonyls and RuO₄), all four methods put the way from the gaseous precursor to the film too far uphill, by a mean 1.6 to 1.9 eV a molecule (47% to 57% of the mean size). Their spread doesn't show this error, and how it's shared among the steps is unknown.", "A random 162 steps were searched again on PET-MAD alone, about three times as hard and from another seed. In rev-vdW-DF2 its top was over 0.1 eV lower (about 14% of a typical barrier) in 24, and that much higher in 11. Only 10 of the lower ones were converged saddles that lead to the products, and those were at most 0.5 eV lower.", "As a test of the program alone, VASP made r²SCAN+rVV10 single points on the same structures for 1099 steps of smaller fragments without spin. Its barriers differed from our DFT code's by a mean 0.004 eV (0.6% of their mean size), and by at most 0.03."], "outcome": "The top is a saddle that was converged on DFT's forces, with a negative curvature along its mode. DFT relaxations from its two sides gave the structures before and after it. Those could stop at 0.05 eV/Å, so either may be a shelf and no true minimum. It's the highest point of a path of several stages, not all of which DFT followed.", "top_above_the_reactants_eV": {"rev-vdW-DF2": 0.94, "r²SCAN+rVV10": 0.94, "optB88-vdW": 0.98, "RPBE": 1.09, "range": "0.15 eV, 15% of their mean size (0.04 eV without RPBE)"}, "reaction_energy_eV": {"rev-vdW-DF2": 0.43, "r²SCAN+rVV10": 0.3, "optB88-vdW": 0.66, "RPBE": 0.41, "range": "0.36 eV, 80% of their mean size (0.36 eV without RPBE)", "signs": "agree"}, "rates": {"about": "By transition-state theory, at kT/h over the highest in free energy of the top and the two sides, with no tunnelling, diffusion or count of equivalent paths. Where two fragments meet, a constant is per site, and is to be multiplied by both coverages. The adsorbate's atoms vibrate harmonically on a rigid slab, with imaginary modes and those under 50 cm⁻¹ raised to that, which understates the entropy of what is loosely bound.", "°C": [200, 300, 400], "forward": {"rev-vdW-DF2_zero_point_change_to_the_top_eV": -0.03, "rev-vdW-DF2_prefactor_over_the_top_at_300_°C_per_s": "9.2e+11", "log10_rate_constant_per_s": {"rev-vdW-DF2": [2.2, 3.9, 5.1], "r²SCAN+rVV10": [2.2, 3.9, 5.1], "optB88-vdW": [1.8, 3.5, 4.8], "RPBE": [0.6, 2.6, 4.0], "range": [1.6, 1.3, 1.1], "range_without_RPBE": [0.4, 0.4, 0.3]}}, "backward": {"rev-vdW-DF2_zero_point_change_to_the_top_eV": -0.04, "rev-vdW-DF2_prefactor_over_the_top_at_300_°C_per_s": "2.2e+12", "log10_rate_constant_per_s": {"rev-vdW-DF2": [7.3, 8.2, 8.8], "r²SCAN+rVV10": [5.8, 7.0, 7.8], "optB88-vdW": [9.2, 9.8, 10.2], "RPBE": [5.5, 6.7, 7.5], "range": [3.7, 3.1, 2.7], "range_without_RPBE": [3.4, 2.8, 2.4]}}}, "in_rev-vdW-DF2": {"apart": {"Al(N(CH3)2)(Me-amd)*": "Al to 2 Al and 1 Ir; N to 1 Al", "Al(N(CH3)2)*": "Al to 2 Al and 2 Ir", "Me-amd*": "N to 1 Ir (×2)"}, "along_the_path": {"before": {"eV_against_the_top_on_the_structures_mesh": -0.3, "parting_Al1–N21_Å": 2.06, "bonded": "Al to 2 Al and 2 Ir; N to 1 Al (×2)"}, "top": {"eV_against_the_top_on_the_structures_mesh": 0.0, "parting_Al1–N21_Å": 2.92, "bonded": "Al to 2 Al and 2 Ir; N to 1 Al (×2)"}, "after": {"eV_against_the_top_on_the_structures_mesh": -0.45, "parting_Al1–N21_Å": 4.26, "bonded": "Al to 2 Al and 2 Ir; N to 1 Al; N to 1 Ir"}}, "at_the_top": {"bonds_to_the_slab_Å": {"Al1–Ir(s)": [2.45, 2.46], "Al1–Al(s)": [2.81, 2.82], "N15–Al(s)": [1.97], "N21–Al(s)": [2.04]}, "own_bonds_Å": {"Al1–N6": 1.79, "C2–N6": 1.45, "N6–C7": 1.45, "C11–N15": 1.46, "N15–C16": 1.32, "C16–C17": 1.51, "C16–N21": 1.36, "N21–C22": 1.47}, "bader_charge_e": 0.39, "bader_charges_e": {"Al1": 2.01, "C2": 0.35, "N6": -1.42, "C7": 0.35, "C11": 0.32, "N15": -1.35, "C16": 1.01, "C17": 0.02, "N21": -1.31, "C22": 0.3}, "work_function_eV": {"clean": 5.18, "with_it": 4.26}, "d_band_centre_of_the_bonded_atoms_when_clean_eV": -1.7, "largest_move_of_a_slab_atom_Å": 0.3, "wavenumbers_cm-1": "47i 51 53 55 77 94 105 123 142 148 175 183 190 211 222 238 251 262 275 282 306 365 382 426 516 553 608 654 809 947 972 999 1019 1056 1071 1076 1083 1094 1122 1129 1134 1160 1259 1326 1355 1376 1395 1396 1401 1413 1418 1420 1426 1429 1432 1445 1453 1457 1469 1519 2811 2848 2853 2882 2891 2907 2924 2956 2963 2971 2976 2981 2991 3011 3085", "structure_Å": "Al1 0.00 0.00 1.78; C2 -1.10 -0.39 4.38; H3 -1.65 -1.16 3.81; H4 -0.60 -0.90 5.24; H5 -1.84 0.31 4.81; N6 -0.15 0.30 3.53; C7 0.57 1.36 4.22; H8 -0.13 2.11 4.63; H9 1.17 0.98 5.06; H10 1.24 1.88 3.52; C11 4.26 0.71 3.06; H12 5.19 0.29 3.47; H13 4.53 1.56 2.41; H14 3.64 1.11 3.88; N15 3.53 -0.27 2.25; C16 2.84 -1.24 2.82; C17 2.93 -1.49 4.30; H18 3.49 -0.71 4.82; H19 1.92 -1.56 4.75; H20 3.43 -2.45 4.49; N21 2.05 -2.05 2.07; C22 1.49 -3.23 2.77; H23 0.73 -2.95 3.51; H24 2.27 -3.83 3.26; H25 1.01 -3.88 2.02; Al(s) 1.36 -1.85 0.16; Al(s) -1.25 1.70 -0.10; Ir(s) 1.23 0.80 -0.19; Ir(s) -1.18 -0.97 -0.14; Al(s) 3.69 -0.06 0.30"}}, "notes": ["Whatever has over nine atoms other than H is in a wider cell than the rest. Each energy is taken against its own cell's clean slab."], "run_times": ["a search for a fragment's poses with the learned potential PET-MAD (137 atoms): 1,084 s on 16 vCPUs (AMD EPYC).", "a search for a step's saddles with the learned potential PET-MAD (137 atoms): 2,332 s on 16 vCPUs (AMD EPYC).", "rev-vdW-DF2 search for a saddle and its ends in our DFT code, with the learned potential PET-MAD choosing the steps (137 atoms): 3,050 s on 16 vCPUs (Intel Xeon).", "rev-vdW-DF2 relaxation of a slab in our DFT code (112 atoms): 81 s on 16 vCPUs (AMD EPYC).", "rev-vdW-DF2 single point on a slab in our DFT code, with a search for lower electronic states, 3 runs (112 to 137 atoms): 57 to 543 s each on 16 vCPUs (AMD EPYC).", "r²SCAN+rVV10 single point on a slab in our DFT code, with a search for lower electronic states, 2 runs (112 to 137 atoms): 245 to 296 s each on 16 vCPUs (AMD EPYC, Intel Xeon).", "optB88-vdW single point on a slab in our DFT code, with a search for lower electronic states, 2 runs (112 to 137 atoms): 60 to 75 s each on 16 vCPUs (AMD EPYC).", "RPBE single point on a slab in our DFT code, with a search for lower electronic states, 2 runs (112 to 137 atoms): 50 to 156 s each on 16 vCPUs (AMD EPYC, Intel Xeon).", "searches for saddles and their ends with a learned potential, and not DFT (137 atoms): 27 s on one shared H100.", "rev-vdW-DF2 force constants of an adsorbate by finite differences in our DFT code, 5 runs (137 atoms): 900 to 2,839 s each on 16 vCPUs (AMD EPYC, Intel Xeon)."]}